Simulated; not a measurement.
{"material": "amorphous SiO₂/largely crystalline HfO₂ with an oxide layer of 75% U and 25% Te", "family": "dipole layers between amorphous silica and largely crystalline hafnia", "design": {"dopant": "Te", "codopant": "U", "share": 75}, "added_cations_1e14_per_cm2": {"Te": 1.81, "U": 5.44}, "method": "Learned potentials made this structure. NEP89 quenched the two films, and PET-MAD relaxed them, and then, with every mass set to 25 u, melted the middle of the stack at 5000 K, held it at 3200 K for 4.5 ps, cooled it to 1400 K in 9 ps and then to 100 K, and relaxed it. r²SCAN at 500 eV (PAW, Γ point, dipole correction) then relaxed it for up to 12 steps, towards 0.12 eV/Å. Atoms tagged 0 stayed where the potentials put them, and those tagged 2 moved as one body. The undoped stacks' and crystalline oxides' values were calculated beforehand in the DFT code, with the same PAW files. A threshold shift is the vacuum step of a blank, which is the same stack with a layer of HfO₂, less this stack's.", "check_against_measurements": "This method missed its check: for six elements, differences between mean shifts were 0.32 V off, where 0.25 was allowed and predicting no change gives 0.44. That supports a large change's direction, and not its size. The other quantities are unchecked. No measured shift was compared for Te. No measured shift was compared for U.", "limits": "There is no silicon channel, gate metal or fixed charge, and the layer was put at the interface by hand. The potentials have no explicit long-range electrostatics. PET-MAD's energies favour large dipoles more than r²SCAN's do, so it probably exaggerates differences between layers. The slab's free faces can set its gap. The melt's height is fixed by an assumed volume for each oxide, which the added thickness mostly repeats.", "note": "This is one small glass. Its step scatters from glass to glass by 0.6 to 1.2 V, depending on the layer, so only the mean of many is a prediction. A state's shares are as the DFT code divides it among the atoms, and another division would give other shares.", "zero_of_the_shifts": "The blank only adds HfO₂ to HfO₂, which should shift nothing, yet its vacuum step lies 0.26 ± 0.05 V from that of the stack with no layer, for an unknown cause. So the zero of these shifts is unsure by about that much, and those from the blank were mostly more negative than the measured ones.", "threshold_shift_of_all_cells_V": {"mean": -0.305, "standard_error": 0.071, "cells": 121, "mean_from_the_stack_with_no_layer": -0.029}, "r2SCAN": {"vacuum_step_hafnia_less_silica_eV": -0.963, "slab_gap_eV": 1.643, "highest_filled_state_shares": {"Si": 0.0, "O": 0.95, "Hf": 0.05, "U": 0.0, "Te": 0.0}, "lowest_empty_state_shares": {"Si": 0.0, "O": 0.09, "Hf": 0.0, "U": 0.9, "Te": 0.0}, "threshold_shift_V": -0.653, "largest_force_left_eV_per_angstrom": 1.976, "dopants": {"Te": {"effective_coordination_number": 3.12, "oxygen_bond_angstrom": 1.891, "share_of_its_oxygens_on_Si": 0.17, "share_of_its_oxygens_on_Hf": 0.83}, "U": {"effective_coordination_number": 5.09, "oxygen_bond_angstrom": 2.049, "share_of_its_oxygens_on_Si": 0.15, "share_of_its_oxygens_on_Hf": 0.52}}, "Si_O_Si_bridges": 45, "oxygens_on_one_Si": 6, "O_O_bonds": 0}, "structure_from_the_learned_potentials": {"cell_angstrom": [10.5, 10.5, 30.0], "elements": "Si O Si O O O O O O Si O O O O Si Si O Si O Si O O O O Si O Si Si O O Si O O Si Si Si O O O Si O Si O O O Si Si Si Si O O O O O O O O O O O Si Si O O Si O O Si O O O O Hf O O O O O O O O O O O Hf Hf Hf O Hf O O O O O Hf Hf O O Hf O Hf O O O Hf O O O O Hf Hf O O Hf O O O O Hf Hf O O Hf Hf O O Hf O O Hf O O O Hf Hf O O O Hf O Hf O Hf O O O U U O O O O U O U O O O O O O O O Te O O U O O U O O O Te", "tags": "111010101100101011100001100001100000100110101101111001101110001000011100111121222112111212221112212122221211222122212111211211122111122112212222111111111111111111111111111111", "positions_angstrom": [[6.273, 9.852, 10.71], [10.438, 0.89, 10.186], [2.322, 8.58, 11.465], [9.895, 1.526, 5.996], [7.77, 2.245, 12.174], [2.95, 8.216, 5.274], [2.096, 3.903, 11.872], [3.954, 6.67, 8.698], [0.261, 4.357, 13.739], [0.662, 3.385, 12.454], [7.539, 0.433, 5.227], [5.524, 9.154, 5.199], [1.273, 7.319, 11.539], [8.316, 4.594, 7.639], [8.373, 8.847, 12.498], [4.426, 3.384, 8.522], [6.254, 0.052, 16.781], [7.233, 4.579, 8.827], [7.711, 5.333, 16.989], [0.412, 2.685, 6.539], [1.203, 8.597, 7.185], [1.874, 0.763, 8.163], [1.94, 2.366, 6.122], [7.286, 5.995, 9.688], [8.324, 6.123, 10.962], [10.326, 4.081, 5.974], [7.068, 9.426, 5.669], [8.041, 10.284, 8.268], [0.317, 2.795, 8.168], [5.422, 8.773, 9.833], [0.228, 0.405, 11.727], [9.375, 7.399, 7.219], [2.1, 6.208, 6.768], [9.219, 7.242, 5.602], [4.06, 9.236, 5.928], [2.875, 1.327, 6.973], [0.675, 1.704, 12.756], [3.12, 4.274, 8.193], [8.546, 5.795, 5.277], [8.344, 3.471, 11.351], [6.871, 9.081, 11.996], [1.636, 7.568, 5.995], [8.706, 7.476, 11.729], [5.764, 4.244, 8.168], [7.737, 3.424, 9.85], [3.135, 2.789, 11.197], [8.265, 1.59, 6.104], [4.15, 8.277, 8.98], [0.512, 6.763, 10.234], [4.368, 3.209, 10.188], [7.591, 10.182, 9.784], [0.289, 7.352, 5.069], [3.415, 0.221, 5.929], [9.785, 5.756, 10.369], [2.886, 8.704, 9.932], [9.588, 9.929, 7.933], [7.928, 4.926, 11.984], [3.561, 1.832, 12.442], [9.453, 10.039, 12.237], [7.849, 1.303, 7.683], [10.303, 8.498, 7.982], [2.657, 5.803, 8.243], [1.5, 5.932, 9.307], [7.112, 9.356, 7.301], [8.732, 4.411, 6.095], [4.313, 8.902, 7.48], [8.168, 8.371, 5.068], [0.968, 1.66, 9.168], [1.534, 9.966, 11.804], [10.483, 8.118, 9.514], [4.19, 2.051, 7.619], [7.878, 3.098, 5.603], [1.76, 8.41, 18.115], [7.307, 3.082, 14.799], [0.767, 6.069, 21.207], [5.365, 8.34, 19.558], [0.721, 4.274, 24.932], [6.884, 0.339, 13.861], [4.222, 4.274, 24.932], [0.722, 9.523, 24.932], [9.474, 1.865, 22.922], [4.263, 0.698, 21.252], [8.325, 8.55, 14.11], [7.722, 9.522, 24.931], [7.087, 9.333, 18.717], [9.178, 6.715, 17.386], [6.094, 6.96, 20.786], [4.224, 9.522, 24.932], [2.512, 6.958, 20.79], [5.973, 9.84, 23.112], [5.971, 1.867, 22.922], [9.474, 9.839, 23.111], [7.707, 5.783, 21.313], [7.917, 8.048, 20.1], [7.085, 4.22, 18.742], [2.472, 8.372, 24.503], [4.219, 7.082, 24.87], [2.606, 9.993, 14.67], [9.473, 3.123, 24.504], [0.991, 1.288, 15.907], [4.223, 5.708, 23.402], [7.725, 4.273, 24.932], [7.725, 7.081, 24.872], [4.224, 1.833, 24.879], [9.395, 6.675, 20.58], [2.472, 4.592, 23.114], [4.658, 1.384, 14.847], [6.245, 3.156, 17.196], [9.473, 4.587, 23.11], [5.973, 3.122, 24.505], [9.473, 8.372, 24.503], [2.55, 3.31, 14.448], [0.723, 7.081, 24.876], [4.224, 0.46, 23.406], [2.467, 7.118, 22.918], [4.259, 6.134, 21.295], [0.723, 1.832, 24.878], [5.899, 5.77, 19.141], [4.716, 6.986, 17.796], [3.407, 8.151, 14.607], [2.474, 1.87, 22.924], [1.117, 10.353, 18.574], [9.364, 1.511, 20.54], [2.473, 3.124, 24.507], [6.275, 8.06, 17.217], [0.057, 7.395, 18.847], [2.47, 0.426, 20.329], [5.974, 4.59, 23.114], [5.974, 7.116, 22.92], [6.073, 1.755, 20.827], [3.299, 8.124, 16.765], [3.616, 0.252, 18.49], [8.827, 0.115, 18.982], [7.724, 0.458, 23.405], [0.722, 5.709, 23.402], [0.584, 8.91, 16.591], [2.868, 6.662, 18.83], [7.723, 1.831, 24.874], [0.724, 0.46, 23.405], [6.119, 0.617, 19.16], [7.725, 5.707, 23.403], [9.476, 7.115, 22.92], [5.973, 8.373, 24.502], [2.474, 9.844, 23.115], [10.174, 2.218, 18.484], [5.573, 0.663, 11.282], [2.594, 1.443, 14.555], [10.172, 0.187, 17.204], [7.71, 0.603, 21.342], [7.788, 2.88, 20.12], [2.093, 2.125, 10.185], [9.969, 3.41, 11.383], [7.04, 9.391, 15.454], [2.349, 2.341, 19.587], [4.774, 1.693, 17.816], [3.395, 8.311, 12.621], [8.784, 0.387, 15.902], [5.36, 3.667, 13.23], [2.304, 8.832, 20.222], [8.546, 8.649, 17.256], [6.698, 6.201, 14.441], [5.287, 3.07, 19.538], [5.316, 8.588, 14.749], [1.283, 5.019, 15.262], [8.96, 5.42, 19.065], [0.634, 0.579, 21.202], [6.372, 4.632, 15.301], [4.838, 5.626, 16.36], [3.416, 2.534, 16.846], [5.942, 1.871, 13.152], [2.262, 6.418, 14.527], [10.497, 3.316, 20.784], [10.324, 6.11, 15.926], [0.924, 3.492, 19.192]]}, "structure_after_r2SCAN": {"cell_angstrom": [10.5, 10.5, 30.0], "elements": "Si O Si O O O O O O Si O O O O Si Si O Si O Si O O O O Si O Si Si O O Si O O Si Si Si O O O Si O Si O O O Si Si Si Si O O O O O O O O O O O Si Si O O Si O O Si O O O O Hf O O O O O O O O O O O Hf Hf Hf O Hf O O O O O Hf Hf O O Hf O Hf O O O Hf O O O O Hf Hf O O Hf O O O O Hf Hf O O Hf Hf O O Hf O O Hf O O O Hf Hf O O O Hf O Hf O Hf O O O U U O O O O U O U O O O O O O O O Te O O U O O U O O O Te", "tags": "111010101100101011100001100001100000100110101101111001101110001000011100111121222112111212221112212122221211222122212111211211122111122112212222111111111111111111111111111111", "positions_angstrom": [[6.298, 9.741, 10.69], [10.459, 0.834, 10.139], [2.332, 8.534, 11.457], [9.895, 1.526, 5.996], [7.563, 2.162, 12.176], [2.95, 8.216, 5.274], [2.004, 3.855, 11.867], [3.954, 6.67, 8.698], [0.074, 4.222, 13.671], [0.573, 3.282, 12.41], [7.539, 0.433, 5.227], [5.524, 9.154, 5.199], [1.263, 7.295, 11.521], [8.316, 4.594, 7.639], [8.46, 8.763, 12.454], [4.426, 3.384, 8.522], [5.982, -0.746, 16.779], [7.233, 4.545, 8.821], [7.544, 4.436, 16.796], [0.412, 2.685, 6.539], [1.203, 8.597, 7.185], [1.874, 0.763, 8.163], [1.94, 2.366, 6.122], [7.306, 5.929, 9.729], [8.363, 6.018, 10.98], [10.326, 4.081, 5.974], [7.068, 9.426, 5.669], [8.041, 10.284, 8.268], [0.317, 2.795, 8.168], [5.46, 8.675, 9.817], [0.256, 0.349, 11.668], [9.375, 7.399, 7.219], [2.1, 6.208, 6.768], [9.219, 7.242, 5.602], [4.06, 9.236, 5.928], [2.875, 1.327, 6.973], [0.667, 1.618, 12.711], [3.12, 4.274, 8.193], [8.546, 5.795, 5.277], [8.238, 3.346, 11.348], [6.965, 8.981, 11.94], [1.636, 7.568, 5.995], [8.778, 7.356, 11.749], [5.764, 4.244, 8.168], [7.659, 3.356, 9.844], [3.111, 2.809, 11.186], [8.265, 1.59, 6.104], [4.156, 8.262, 8.968], [0.497, 6.718, 10.231], [4.346, 3.24, 10.188], [7.583, 10.182, 9.784], [0.289, 7.352, 5.069], [3.415, 0.221, 5.929], [9.82, 5.644, 10.388], [2.912, 8.698, 9.938], [9.588, 9.929, 7.933], [7.918, 4.827, 12.015], [3.623, 1.886, 12.419], [9.492, 9.969, 12.156], [7.849, 1.303, 7.683], [10.303, 8.498, 7.982], [2.657, 5.803, 8.243], [1.506, 5.913, 9.311], [7.112, 9.356, 7.301], [8.732, 4.411, 6.095], [4.313, 8.902, 7.48], [8.168, 8.371, 5.068], [0.971, 1.659, 9.153], [1.57, 9.937, 11.79], [10.445, 8.063, 9.508], [4.19, 2.051, 7.619], [7.878, 3.098, 5.603], [1.448, 7.872, 17.983], [7.049, 2.631, 14.789], [0.515, 5.591, 21.013], [5.149, 7.826, 19.354], [0.469, 3.767, 24.792], [6.541, -0.077, 14.017], [3.97, 3.767, 24.792], [0.47, 9.016, 24.793], [9.222, 1.358, 22.783], [4.007, 0.162, 21.118], [8.458, 8.504, 14.054], [7.47, 9.015, 24.792], [6.955, 8.901, 18.66], [8.535, 6.264, 17.202], [5.856, 6.458, 20.646], [3.971, 9.016, 24.792], [2.284, 6.437, 20.637], [5.721, 9.333, 22.973], [5.718, 1.36, 22.783], [9.221, 9.332, 22.972], [7.452, 5.296, 21.17], [7.692, 7.614, 20.067], [6.747, 3.621, 18.631], [2.219, 7.865, 24.363], [3.967, 6.576, 24.73], [2.63, 9.881, 14.855], [9.221, 2.616, 24.365], [0.599, 1.022, 15.632], [3.971, 5.201, 23.262], [7.472, 3.766, 24.793], [7.473, 6.574, 24.733], [3.972, 1.326, 24.74], [9.133, 6.192, 20.404], [2.22, 4.085, 22.974], [4.578, 1.295, 14.73], [5.972, 2.401, 17.131], [9.221, 4.08, 22.97], [5.721, 2.615, 24.366], [9.221, 7.865, 24.364], [2.322, 3.168, 14.477], [0.47, 6.574, 24.737], [3.972, -0.046, 23.267], [2.214, 6.611, 22.779], [4.024, 5.639, 21.158], [0.471, 1.325, 24.738], [5.603, 5.217, 19.028], [4.58, 6.508, 17.655], [3.189, 7.985, 14.626], [2.222, 1.363, 22.784], [0.868, 9.844, 18.441], [9.122, 1.038, 20.453], [2.22, 2.617, 24.367], [6.52, 7.205, 17.355], [-0.336, 6.927, 18.566], [2.2, -0.086, 20.216], [5.722, 4.083, 22.974], [5.721, 6.609, 22.781], [5.797, 1.23, 20.717], [3.133, 7.69, 16.735], [3.403, -0.194, 18.366], [8.633, -0.344, 18.915], [7.472, -0.049, 23.265], [0.47, 5.202, 23.263], [0.46, 8.588, 16.371], [2.646, 6.135, 18.672], [7.47, 1.324, 24.735], [0.472, -0.047, 23.266], [5.899, 0.109, 19.056], [7.473, 5.2, 23.263], [9.224, 6.608, 22.781], [5.72, 7.866, 24.363], [2.222, 9.337, 22.975], [9.978, 1.745, 18.361], [5.527, 0.494, 11.314], [2.439, 1.318, 14.721], [9.942, -0.243, 17.067], [7.457, 0.099, 21.206], [7.521, 2.369, 19.997], [2.096, 2.101, 10.183], [9.854, 3.23, 11.358], [6.94, 8.889, 15.328], [2.1, 1.825, 19.482], [4.547, 1.149, 17.682], [3.358, 8.256, 12.647], [8.498, 0.186, 15.936], [5.43, 3.747, 13.325], [2.038, 8.309, 20.039], [8.381, 8.414, 17.028], [7.312, 6.272, 14.94], [4.998, 2.533, 19.412], [5.164, 7.954, 14.795], [1.013, 4.908, 15.218], [8.515, 5.011, 18.882], [0.371, 0.062, 21.073], [6.533, 4.496, 14.972], [4.887, 5.227, 16.144], [3.004, 1.917, 16.686], [5.758, 1.676, 13.118], [1.904, 6.363, 14.477], [10.253, 2.863, 20.64], [9.945, 5.768, 15.867], [0.716, 3.007, 19.073]]}, "run_times": ["melt and quench of 2 cells with the learned potential PET-MAD, 64 runs (174 atoms): 2,227 to 6,177 s each on 4 vCPUs (AMD EPYC, Intel Xeon).", "r²SCAN relaxation, 127 runs (174 atoms): 573 to 6,241 s each on 16 vCPUs (AMD EPYC, Intel Xeon).", "HSE06 single point, 4 runs (174 atoms): 844 to 1,177 s each on 16 vCPUs (AMD EPYC)."]}